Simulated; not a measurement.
{"material": "amorphous Si₂₆Ge₁₂S₅₃Te₉", "family": "selector and phase-change alloys", "design": {"base": "S", "second": "Ge", "second_percent": 12, "third": "Te", "third_percent": 9, "fourth": "Si", "fourth_percent": 26}, "nominal_atomic_percent": {"Ge": 12.0, "S": 53.0, "Si": 26.0, "Te": 9.0}, "method": "One cell of this glass, which learned potentials quenched from the melt and DFT then relaxed. One cell's values scatter about the glass's. The melts were cooled under a load, which was chosen to bring six trial glasses near their measured densities. So fast a quench leaves more disorder than a real glass has, and the composition may really crystallise or unmix. VASP then calculated the cells in r²SCAN+rVV10 at one k-point, without spin. A cell counts as relaxed if no force is over 0.15 eV/Å. A learned potential proposes how the ions follow a strain or a field, and directions in which it slides are pinned. That can leave one cell's modulus a fifth too high. The moduli are Voigt's averages, an upper bound. Neighbours are counted within 0.4 Å of the sum of their covalent radii but not across four-membered rings, and their means are over the atoms. The mean bond length averages each kind of bond's median. The formation energy is from the elements' crystals and molecules, whose runs had their own cutoff and k-meshes, with no correction. The electrons' responses are plain r²SCAN's. The spectrum is of independent electrons on a finer mesh, with the empty bands raised by HSE06's shift. Tauc's line is fitted where α is 100,000 to 400,000 per cm. The index is at 1550 nm, from that spectrum alone. The index leaves out the defects' absorption, below the Tauc gap or under 0.25 eV in r²SCAN. A nearly gapless cell's index can be a fifth from the others'.", "check_against_measurements": {"summary": "Against measurements on chalcogenide films and glasses, this method's mean error, and its root-mean-square error in a change, were: density 3% low and 4% (32 cases, and 1 with no value); Young's modulus 14% low and 20% (32 cases); index 7% high and 11% (18 cases); dielectric constant κ 4% high and 24% (8 cases, and 2 with no value); Tauc gap 22% low and 29% (27 cases). Over amorphous materials of all sorts, they were 1% high and 2% for 50 bond lengths, and 1% high and 13% for 53 coordination numbers. Between like materials the Tauc gap did no better than predicting no change. There were too few cases to judge dielectric constant κ. No formation energy or thermal conductivity was compared.", "properties": {"density": {"bar": "met", "least_change_taken_as_resolved": "10%"}, "Young's modulus": {"bar": "missed, with an error in a change of 20%, against a bar of 13% and 44% for predicting no change", "least_change_taken_as_resolved": "22%"}, "refractive index": {"bar": "missed, with an error in a change of 11%, against a bar of 3.5% and 22% for predicting no change", "least_change_taken_as_resolved": "13%"}, "mean bond length": {"bar": "missed, with an error in a change of 2.7% among films, against a bar of 2% and 22% for predicting no change", "least_change_taken_as_resolved": "4%"}, "mean coordination number": {"bar": "missed, with an error in a change of 13% (15% among films), against a bar of 10% and 69% for predicting no change", "least_change_taken_as_resolved": "17%"}}, "failed": {"Tauc gap, between like materials": "an error in a change of 29%, against a bar of 9% and 24% for predicting no change"}}, "atoms_in_the_cell": {"Ge": 12, "S": 53, "Si": 26, "Te": 9}, "density_g_per_cm3": 2.513, "youngs_modulus_gpa": 14.898, "mean_coordination": 2.72, "mean_bond_length_angstrom": 2.255, "formation_energy_ev_per_atom": -0.459, "bulk_modulus_gpa": 12.642, "shear_modulus_gpa": 5.714, "failures": [], "structure_from_the_learned_potential": {"cubic_cell_side_angstrom": 14.338, "positions_angstrom": {"Ge": [[2.659, 9.514, 10.486], [9.696, 6.829, 13.459], [13.621, 9.615, 9.243], [11.435, 12.402, 11.15], [13.078, 1.355, 10.483], [14.032, 6.868, 11.609], [10.602, 12.913, 13.445], [2.38, 4.447, 13.323], [10.403, 11.082, 7.446], [11.305, 10.379, 9.614], [2.108, 13.125, 8.663], [8.727, 0.944, 3.758]], "S": [[9.769, 9.568, 2.556], [11.385, 5.201, 13.566], [9.955, 6.922, 7.514], [8.439, 11.786, 4.688], [3.418, 8.499, 3.283], [12.174, 6.054, 2.489], [0.923, 11.529, 14.326], [2.92, 2.222, 6.372], [7.923, 8.125, 4.786], [4.227, 10.726, 0.839], [11.013, 9.666, 5.823], [8.483, 3.686, 7.514], [0.734, 1.682, 2.139], [5.377, 5.03, 6.402], [2.376, 4.932, 8.095], [5.257, 2.93, 8.908], [11.9, 12.771, 7.232], [8.768, 2.718, 2.269], [6.05, 12.789, 12.937], [5.23, 11.105, 4.585], [9.039, 6.157, 1.852], [11.223, 8.413, 14.221], [6.515, 8.081, 1.501], [12.272, 1.579, 14.333], [14.117, 3.812, 6.253], [14.226, 8.744, 3.528], [1.213, 0.637, 13.171], [10.483, 8.566, 10.664], [1.86, 11.746, 3.336], [10.46, 5.159, 10.213], [9.055, 0.207, 13.529], [11.996, 2.228, 3.983], [0.222, 3.857, 13.624], [0.042, 7.162, 0.352], [6.618, 5.095, 13.795], [6.009, 4.945, 2.969], [4.258, 9.561, 7.596], [12.616, 13.356, 2.459], [6.772, 11.457, 7.897], [1.268, 5.766, 3.427], [9.19, 11.271, 13.954], [8.688, 14.3, 7.025], [6.929, 12.952, 1.715], [10.071, 13.907, 10.13], [3.954, 3.009, 12.616], [13.661, 13.072, 11.249], [3.679, 13.029, 6.857], [5.604, 2.077, 1.011], [0.013, 0.335, 5.185], [1.818, 7.613, 6.275], [7.089, 5.946, 9.415], [3.395, 4.967, 0.888], [3.541, 13.881, 1.073]], "Si": [[1.656, 7.716, 4.166], [14.089, 6.906, 2.466], [13.47, 0.812, 3.268], [2.573, 12.0, 1.327], [0.051, 1.913, 0.096], [6.542, 4.386, 8.066], [12.465, 13.801, 0.353], [2.493, 9.623, 6.438], [9.267, 9.8, 4.606], [7.823, 12.914, 14.11], [3.238, 10.388, 4.296], [8.312, 8.03, 2.675], [6.706, 2.912, 2.658], [10.549, 14.152, 8.066], [4.964, 11.386, 6.713], [13.12, 1.977, 5.785], [1.357, 3.143, 7.541], [14.337, 13.241, 13.406], [8.387, 12.182, 6.768], [5.175, 12.627, 0.536], [4.0, 3.752, 7.386], [9.003, 5.4, 8.66], [6.943, 5.983, 1.36], [11.081, 7.01, 9.326], [4.96, 3.802, 14.329], [12.273, 6.678, 0.419]], "Te": [[3.567, 8.368, 12.814], [6.291, 1.504, 4.637], [0.124, 9.56, 11.684], [1.147, 2.045, 9.814], [13.561, 7.016, 8.729], [11.741, 2.024, 7.94], [0.593, 11.001, 7.428], [3.27, 12.042, 10.807], [2.421, 6.27, 11.422]]}}, "structure_relaxed_by_dft": {"cubic_cell_side_angstrom": 14.326, "positions_angstrom": {"Ge": [[2.584, 9.314, 10.449], [9.685, 6.365, 13.861], [14.091, 9.306, 8.927], [11.803, 12.431, 10.859], [12.16, 3.361, 9.394], [13.966, 6.477, 11.632], [10.841, 12.736, 13.128], [2.57, 4.222, 13.215], [10.65, 11.065, 7.399], [11.844, 10.355, 9.397], [2.709, 13.325, 9.219], [8.793, 1.207, 4.436]], "S": [[9.745, 9.567, 2.52], [11.309, 4.68, 14.114], [9.487, 6.907, 7.815], [8.601, 11.929, 4.775], [3.668, 8.794, 3.736], [12.364, 6.211, 2.78], [1.123, 11.284, 14.302], [2.655, 2.515, 6.149], [7.833, 8.38, 4.858], [4.393, 10.459, 0.897], [11.078, 9.608, 5.741], [7.87, 3.795, 8.271], [0.886, 1.386, 1.838], [5.068, 5.266, 6.564], [1.773, 5.254, 7.664], [4.449, 3.317, 9.104], [11.823, 12.959, 6.786], [8.6, 2.662, 2.651], [6.366, 12.205, 12.776], [5.311, 11.542, 4.775], [9.075, 6.056, 2.336], [11.336, 7.962, 14.162], [6.578, 7.908, 1.56], [12.493, 1.33, 13.935], [13.806, 4.037, 5.495], [0.225, 9.02, 2.873], [1.502, 0.357, 12.921], [10.546, 8.873, 10.575], [2.064, 11.972, 3.208], [9.692, 5.583, 10.793], [9.205, 14.269, 13.337], [11.98, 2.278, 3.166], [0.447, 3.531, 13.215], [0.151, 6.556, 0.358], [6.778, 4.739, 14.221], [5.916, 4.976, 3.317], [4.104, 9.665, 7.555], [12.633, 13.217, 2.198], [7.055, 10.786, 7.796], [1.509, 6.107, 3.663], [9.569, 11.01, 13.745], [8.519, 13.987, 7.672], [7.18, 12.647, 1.556], [11.149, 0.145, 9.958], [4.236, 2.766, 12.857], [14.066, 12.498, 11.206], [4.401, 13.254, 7.54], [5.286, 2.02, 1.669], [14.058, 0.496, 4.936], [1.158, 8.467, 6.189], [6.399, 6.364, 9.625], [3.345, 4.953, 0.846], [3.851, 13.624, 0.642]], "Si": [[1.7, 8.161, 4.149], [14.31, 6.957, 2.446], [13.458, 0.743, 2.882], [2.805, 11.861, 1.186], [0.283, 1.617, 14.106], [5.929, 4.665, 8.42], [12.694, 13.574, 0.084], [2.328, 10.231, 6.511], [9.316, 9.91, 4.581], [8.105, 12.552, 13.952], [3.353, 10.797, 4.451], [8.312, 8.032, 2.814], [6.561, 2.907, 3.145], [10.65, 14.278, 7.901], [5.174, 11.411, 6.941], [12.804, 2.206, 5.13], [0.892, 3.43, 6.982], [0.296, 12.955, 13.232], [8.533, 11.988, 6.911], [5.447, 12.246, 0.369], [3.508, 4.063, 7.327], [8.352, 5.678, 9.137], [7.017, 5.82, 1.712], [10.716, 7.028, 9.564], [4.969, 3.636, 0.346], [12.353, 6.295, 0.62]], "Te": [[3.661, 8.024, 12.576], [6.304, 1.605, 5.242], [14.289, 9.129, 11.613], [0.079, 2.004, 8.839], [13.0, 6.084, 8.925], [10.92, 2.35, 6.907], [0.822, 11.711, 7.892], [3.358, 11.689, 11.21], [2.452, 5.955, 11.25]]}}, "run_times": ["melt and quench on a learned NEP in LAMMPS, and an anneal on PET-MAD-S 1.6, 6 runs (100 atoms): 914 to 1,375 s each on 4 vCPUs (AMD EPYC).", "r²SCAN+rVV10 relaxation in VASP, 6 runs (100 atoms): 393 to 3,324 s each on 16 vCPUs (AMD EPYC, Intel Xeon).", "r²SCAN response to a field in VASP, 4 runs (100 atoms): 925 to 2,757 s each on 16 vCPUs (AMD EPYC, Intel Xeon).", "r²SCAN+rVV10 force constants in VASP, 4 runs (100 atoms): 386 to 870 s each on 16 vCPUs (AMD EPYC, Intel Xeon).", "r²SCAN+rVV10 elastic constants in VASP, 6 runs (100 atoms): 1,080 to 1,620 s each on 16 vCPUs (AMD EPYC).", "HSE06 levels in VASP, 4 runs (100 atoms): 125 to 176 s each on 16 vCPUs (AMD EPYC).", "r²SCAN optical spectrum in VASP, 4 runs (100 atoms): 324 to 1,046 s each on 16 vCPUs (AMD EPYC, Intel Xeon)."]}